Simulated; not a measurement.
{"property": "energy of a planar fault", "host": "AlSb", "host_structure": "zinc-blende", "fault": "coherent twin boundary on (1 1 1)", "condition": "2×10²⁰ free holes per cm³", "series": ["The coherent twin boundary on (1 1 1) in zinc-blende AlSb, by free carriers"], "definition": "The energy is the excess over the perfect crystal, for each unit of the fault's area. The twin is a rotated one, which keeps the crystal's polarity. The carriers have a uniform background of opposite charge in place of dopants, in the neutral crystal's lattice. The smearing weakens their binding, and a deep level can draw only on the carriers of this short cell.", "method": "r²SCAN, with plane waves and PAW, in a periodic cell of 40 atoms with no vacuum, and two boundaries in its 71 Å. The stacking defines the structure, so none was searched for. The atoms and the cell relaxed along the normal, keeping the threefold symmetry. The plane waves faded out smoothly about a cutoff of 300 eV, with Gaussian smearing of 0.1 eV, and energies are taken to zero width. It was relaxed on 12×12×1 k-points, and its energy is on 23×23×2. The DFT code's search for lower electronic states ran on each final structure, and included magnetic ones. HSE06, PBEsol and LDA repeated it as single points on r²SCAN's structures, at 300, 300 and 300 eV. The structures were scaled by 0.997 for PBEsol and 0.989 for LDA, which brings the pure host to that functional's own volume. HSE06 took the coarser mesh, and its energies add r²SCAN's change from that to the finer one. There is no spin–orbit coupling, and no vibration or temperature. Neighbours are listed out to 3.26 Å, or to 1.22 times the nearest one's distance if that is more.", "known_errors": "Against measured intrinsic, I2 and single Shockley faults in 20 semiconductors, the median error was 10% (6 mJ/m²) in r²SCAN, 11% in HSE06, 18% in PBEsol and 29% in LDA. r²SCAN missed by a factor of 1.7 to 4.6 in ZnO, where it was low, and in GaN, InN, BeO, ZnS and ZnSe, where it was high. Other stackings' energies weren't checked. Cells half as long again moved 14 faults' energies by 1.2 mJ/m² (0.5%) on average, and at most by 9 (2.5%). The effect of strain or of carriers hasn't been checked against measurements.", "fault_energy_mJ_per_m2": {"r2SCAN": 12.8, "HSE06": 11.9, "PBEsol": 8.8, "LDA": 9.2}, "agreement": "The methods agree on the sign. They span 4, or 37% of their mean size.", "at_the_fault_r2SCAN": {"energy_for_each_cell_of_the_plane_meV": 13.2, "area_of_that_cell_ang2": 16.53, "on_the_coarser_mesh_mJ_per_m2": 12.6, "expansion_along_the_normal_ang": 0.023, "layers_by_cubic_or_hexagonal_stacking": "ccccchccccccccchcccc", "nearest_inequivalent_atoms": [{"element": "Al", "height_ang": -4.92, "stacking": "cubic", "neighbours_ang": "4 Sb at 2.675", "bader_charge_e": 1.84}, {"element": "Sb", "height_ang": -2.24, "stacking": "cubic", "neighbours_ang": "4 Al at 2.677", "bader_charge_e": -1.82}, {"element": "Al", "height_ang": -1.34, "stacking": "hexagonal", "neighbours_ang": "3 Sb at 2.678, 1 Sb at 2.686", "bader_charge_e": 1.83}, {"element": "Sb", "height_ang": 1.34, "stacking": "hexagonal", "neighbours_ang": "3 Al at 2.677, 1 Al at 2.686", "bader_charge_e": -1.82}, {"element": "Al", "height_ang": 2.24, "stacking": "cubic", "neighbours_ang": "4 Sb at 2.676", "bader_charge_e": 1.84}, {"element": "Sb", "height_ang": 4.91, "stacking": "cubic", "neighbours_ang": "4 Al at 2.675", "bader_charge_e": -1.82}]}, "perfect_crystal_r2SCAN": {"space_group": "F-43m (216)", "unstrained_cell_to_which_the_indices_refer": {"a_ang": 6.178, "b_ang": 6.178, "c_ang": 6.178, "alpha": 90.0, "beta": 90.0, "gamma": 90.0}, "bulk_modulus_at_fixed_shape_and_sites_GPa": 56, "unstrained_gap_eV": 1.5, "atoms": [{"element": "Sb", "neighbours_ang": "4 Al at 2.675", "bader_charge_e": -1.82}, {"element": "Al", "neighbours_ang": "4 Sb at 2.675", "bader_charge_e": 1.84}]}, "structure_r2SCAN": {"space_group": "P6_3mc (186)", "cell_ang": [[4.368, 0.0, 0.0], [2.184, 3.783, 0.0], [0.0, 0.0, 71.383]], "atoms_ang": ["Al 0.000 0.000 -0.022", "Sb 0.000 0.000 2.652", "Al 4.368 2.522 3.545", "Sb 4.368 2.522 6.220", "Al 2.184 1.261 7.112", "Sb 2.184 1.261 9.787", "Al 0.000 0.000 10.679", "Sb 0.000 0.000 13.354", "Al 4.368 2.522 14.247", "Sb 4.368 2.522 16.920", "Al 2.184 1.261 17.820", "Sb 2.184 1.261 20.506", "Al 4.368 2.522 21.402", "Sb 4.368 2.522 24.075", "Al 0.000 0.000 24.967", "Sb 0.000 0.000 27.642", "Al 2.184 1.261 28.534", "Sb 2.184 1.261 31.209", "Al 4.368 2.522 32.102", "Sb 4.368 2.522 34.776", "Al 0.000 0.000 35.669", "Sb 0.000 0.000 38.344", "Al 2.184 1.261 39.236", "Sb 2.184 1.261 41.911", "Al 4.368 2.522 42.804", "Sb 4.368 2.522 45.478", "Al 0.000 0.000 46.371", "Sb 0.000 0.000 49.046", "Al 2.184 1.261 49.938", "Sb 2.184 1.261 52.612", "Al 4.368 2.522 53.512", "Sb 4.368 2.522 56.198", "Al 2.184 1.261 57.094", "Sb 2.184 1.261 59.766", "Al 0.000 0.000 60.659", "Sb 0.000 0.000 63.333", "Al 4.368 2.522 64.226", "Sb 4.368 2.522 66.900", "Al 2.184 1.261 67.793", "Sb 2.184 1.261 70.468"]}, "notes_on_the_results": {"doubts": ["In HSE06 the DFT code warned of excitonic_instability. That is a numerical caution on a cell with little or no gap, and not a finding."]}, "run_times": ["r²SCAN relaxation of the perfect crystal, in the DFT code (2 atoms): 8 s on 8 vCPUs (AMD EPYC).", "r²SCAN relaxation of a fault, with single points of it and of the perfect crystal, in the DFT code (40 atoms): 337 s on 16 vCPUs (AMD EPYC).", "HSE06 single points on r²SCAN's structures, in the DFT code (40 atoms): 1,192 s on 16 vCPUs (AMD EPYC 9755).", "PBEsol search for the perfect crystal's volume, in the DFT code (2 atoms): 4 s on 8 vCPUs (AMD EPYC).", "PBEsol single points on r²SCAN's structures, in the DFT code (40 atoms): 345 s on 16 vCPUs (AMD EPYC 9755).", "LDA search for the perfect crystal's volume, in the DFT code (2 atoms): 4 s on 8 vCPUs (AMD EPYC).", "LDA single points on r²SCAN's structures, in the DFT code (40 atoms): 173 s on 16 vCPUs (AMD EPYC)."]}